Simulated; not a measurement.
{"formula": "Nb6MoFe", "space_group": "I4/mmm", "property": "plasma frequency and Fermi velocity", "method": {"name": "r²SCAN", "program": "The DFT code and BoltzTraP2 26.3.1", "known_error": "In our tests on 28 metals, its plasma frequencies missed the measured ones by 13% in the median and were mostly too high, most of all in the magnets Fe and FeSn, at 1.7 and 2.6 times the measured."}, "notes": ["BoltzTraP2 interpolated the bands from 2276 irreducible k-points. The sums over the Fermi surface are at 300 K, without spin–orbit coupling. The plasma frequency is Drude's, unscreened. All electrons are taken to have one mean free path λ, which isn't calculated. Correlations that make electrons heavier are left out.", "These are the figures of the magnetic order that is given, and can change much with that order.", "The remaining notes are on the crystal's structure and ground state.", "r²SCAN puts the magnetic metals Cr, Fe and Co too low in energy beside many of their compounds, so one that has been made can seem unstable, most of all where that element is among its competing phases.", "r²SCAN can give a metal moments that are too large, or that the real one lacks, and can choose the wrong order."], "values": {"plasma_frequency_eV": 5.61, "rms_fermi_velocity_1e5_m_per_s": 5.23, "resistivity_times_mean_free_path_1e-16_ohm_m2": 8.84, "lowest_plasma_frequency_eV": 4.37, "highest_plasma_frequency_eV": 6.14, "resistivity_times_mean_free_path_along_best_axis_1e-16_ohm_m2": 7.39, "resistivity_times_mean_free_path_along_worst_axis_1e-16_ohm_m2": 14.5}, "structure": {"cell": {"a": 4.55, "c": 13.03}, "sites": [["Nb", "4e", 0, 0, 0.2489], ["Nb", "8g", 0, 0.5, 0.1197], ["Mo", "2a", 0, 0, 0], ["Fe", "2b", 0, 0, 0.5]], "relaxed_in": "r²SCAN", "starting_structure": "a calculated one from the Alexandria database"}, "ground_state": {"method": "r²SCAN", "program": "dft", "energy_above_hull_meV_per_atom": 47, "magnetic_order": "antiferromagnetic"}, "notes_on_the_results": {"notes": ["The plasma frequency is 6.14 eV in the ab plane and 4.37 along c, with a root mean square of 5.61. On their own k-mesh, these sums have 0.74 states per eV and atom at the Fermi level.", "The resistivity times λ is 7.39 × 10⁻¹⁶ Ω m² in the ab plane and 14.5 along c, with a harmonic mean of 8.84."]}, "run_times": {"this_property": ["r²SCAN single point with band energies, 16 runs (16 atoms, 400 k-points, spin-polarised): from 47 s (bands at 60 k-points) to 1.9 min (bands at 320 k-points) on 16 vCPUs (AMD EPYC), summing to 20 min.", "BoltzTraP2, band interpolation and Boltzmann transport, 5 runs (16 atoms): from 5 s (26 bands, 60 irreducible k-points) to 36 s (28 bands, 2,276 irreducible k-points) on 4 vCPUs (AMD EPYC), summing to 71 s.", "Together these used 5.3 vCPU-hours."]}}